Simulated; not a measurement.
{"formula": "TiNiIr", "space_group": "P6_3/mmc", "property": "phonon-limited electrical resistivity", "method": {"name": "Harmonic phonons and their coupling to the electrons by linear response in r²SCAN, without spin–orbit coupling, and then the Boltzmann equation, whose result our own script scales to the converged plasma energy", "program": "dft", "known_error": "In our tests it gave 0.35 to 1.6 times the measured resistivities of 37 compounds, and typically 0.85 times."}, "notes": ["Its metals are perfectly ordered here, and a real alloy of them may not be. The resistivity is the ordered model's. Scattering by disorder is left out, and can far outweigh the phonons', so the disordered alloy's may be many times higher.", "The mesh of phonons stands for a supercell 12 Å wide. The electrons' smearing of 0.4 eV, with which the phonons were calculated, can hide a weak charge-density wave. For the sums over the Fermi surface, the phonons and their coupling were interpolated onto a much denser mesh.", "The resistivity that is given without an axis is the inverse of the conductivity's mean over directions, the mean free path is a mean too, and the plasma energy a root mean square.", "Spin–orbit coupling is left out, which may matter with Ir.", "In our tests on 20 superconductors, λ in r²SCAN was typically 1.5 times the value inferred from experiment."], "caution": "Some of these results are doubtful; see the notes after them.", "values": {"resistivity_300K_microohm_cm": 25, "resistivity_by_axis_300K_microohm_cm": {"a": 28, "c": 20}, "resistivity_rise_300K_percent_per_K": 0.37, "resistivity_77K_microohm_cm": 3.4, "resistivity_of_8nm_wire_along_best_of_three_axes_300K_microohm_cm": 31, "current_weighted_mean_free_path_300K_nm": 5.2, "drude_lifetime_300K_fs": 11, "electronic_thermal_conductivity_by_wiedemann_franz_300K_W_per_m_K": 30, "plasma_energy_eV": 4.2, "plasma_energy_by_axis_eV": {"a": 4.0, "c": 4.6}, "root_mean_square_fermi_speed_1e6_m_per_s": 0.36, "states_of_both_spins_at_fermi_level_per_eV_per_atom": 0.68, "electron_phonon_coupling_lambda": 0.4, "transport_electron_phonon_coupling": 0.41, "phonon_energy_below_which_half_of_the_transport_coupling_lies_meV": 19, "phonon_energy_below_which_half_of_the_resistivity_at_77K_lies_meV": 17}, "structure": {"cell": {"a": 4.145, "c": 5.309}, "sites": [["Ti", "2c", "1/3", "2/3", 0.25], ["Ni", "2d", "1/3", "2/3", 0.75], ["Ir", "2a", 0, 0, 0]], "relaxed_in": "r²SCAN", "starting_structure": "a guess, made by putting other elements into another crystal's structure, and relaxing or resizing it with learned potentials"}, "ground_state": {"method": "r²SCAN", "program": "dft", "energy_above_hull_meV_per_atom": 0, "magnetic_order": "none"}, "notes_on_the_results": {"notes": ["The density of states is averaged over much less than 0.1 eV, and a mean over that range differs from it.", "In μΩ cm, the resistivity is 1207 times the transport coupling, λ_tr, over the square of the plasma energy in eV, times 0.95 for how fully 300 K excites the phonons, and times 0.92 for the rest: the current favours the states that scatter least, and the bands change within kT of the Fermi level. The rise with temperature and the value at 77 K are by Ziman's formula, which at 77 K lay 10 to 80% above the full Boltzmann equation in our tests.", "The wire is a square one along c, the best of three directions at right angles, whose walls scatter every electron diffusely. Wires in other directions may differ: in our two tests on cubic metals, they gave up to 7% more in NiAl, and about twice as much in ReO₃.", "The mean free path isn't scaled to the converged plasma energy, and its convergence with the mesh for the Fermi surface wasn't checked. With an eighth of the points on the mesh for the Fermi surface, the resistivity comes out 1% higher, and changes by up to 3% along single directions, and the wire's differs by 2%. The full mesh's density of states is within 3% of the converged one. The phonons' own mesh wasn't refined. The phonons were calculated directly at none of the wavevectors that would double the primitive cell, so an instability there could be missed."]}, "run_times": {"this_property": ["r²SCAN single point, 2 runs (6 atoms): 8 s (180 k-points) and 15 s (1,440 k-points) on 4 vCPUs (Intel Xeon).", "r²SCAN relaxation (6 atoms, 567 k-points, 2 steps): 12 s on 4 vCPUs (Intel Xeon).", "r²SCAN DFPT electron–phonon coupling with its ground state, Boltzmann resistivity and Eliashberg equations (6 atoms, 9×9×9 k-mesh, 3×3×3 q-mesh, 20×20×20 fine k- and q-mesh): 13 min on 60 vCPUs (Intel Xeon).", "Together these used 13 vCPU-hours."]}}